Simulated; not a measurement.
{"series": "Exchange of hydroxide, oxide or water for Cl⁻, and a proton, to give Zr(IV) with 2 × chloride, at a net charge of q", "what_changes": "the net charge q, by protons", "about": "These values are gathered from the members' own records, and the series may have further members that aren't given here. A pair of members is compared in the methods that have both. The methods disagree on it if two put it in opposite orders, each by more than any stated margin, and it's otherwise too close to tell if one is within that margin. Signs are counted likewise. A percentage is null where the mean size is within the margin. Agreement between methods doesn't show that they're right.", "quantities": [{"quantity": "log₁₀ K of exchange, with 12 outer waters", "methods_and_checks": ["Single points in def2-TZVPD and SMD water, with any CCSD(T) in a local approximation (DLPNO) and near its basis limit, on B3LYP-D4's structures and vibrations of the lowest forms that a learned potential proposed, at 25 °C. Any CCSD(T) has ωB97M-V's outer waters. All methods share their arrangements, which scatter by about 6 kJ/mol a solute, so small differences between members may be chance. We found too few measured constants of this sort to check it. As a rough guide, this is the check of our binding constants. Against 553 binding constants that were measured, or follow from measured constants, ωB97M-V's values with 12 outer waters were 2.5 powers of ten off on average (50% of their mean size), with a mean error of +1.8."], "members": [{"member": "q = +2", "note": "[ZrCl(OH)(H₂O)₆]²⁺ + Cl⁻ + H⁺ ⇌ [ZrCl₂(H₂O)₆]²⁺ + H₂O.", "ωB97M-V": -3.6, "PBE0-D3(BJ)": -3.7, "r²SCAN-D4": -5.1, "CCSD(T)": -1.5}, {"member": "q = 0", "note": "[ZrCl(OH)₃(H₂O)₂] + Cl⁻ + H⁺ ⇌ [ZrCl₂(OH)₂(H₂O)₂] + H₂O.", "ωB97M-V": 0.5, "PBE0-D3(BJ)": -0.2, "r²SCAN-D4": -0.6, "CCSD(T)": 2.7}], "agreement": {"margin": 0.5, "all methods": {"on_each_member's_sign": {"agree": 1, "disagree": 1}, "on_each_pair's_order": {"agree": 1, "disagree": 0}}, "PBE0-D3(BJ) against ωB97M-V": {"on_each_member's_sign": {"agree": 1, "disagree": 0, "too_close_to_tell": 1}, "on_each_pair's_order": {"agree": 1, "disagree": 0}, "mean_difference": -0.4, "mean_absolute_difference_as_percent_of_the_mean_size": 19.5, "mean_absolute_difference_in_changes_between_members_as_percent_of_their_mean_size": 14.6}, "r²SCAN-D4 against ωB97M-V": {"on_each_member's_sign": {"agree": 1, "disagree": 0, "too_close_to_tell": 1}, "on_each_pair's_order": {"agree": 1, "disagree": 0}, "mean_difference": -1.3, "mean_absolute_difference_as_percent_of_the_mean_size": 63.4, "mean_absolute_difference_in_changes_between_members_as_percent_of_their_mean_size": 9.8}, "CCSD(T) against ωB97M-V": {"on_each_member's_sign": {"agree": 1, "disagree": 0, "too_close_to_tell": 1}, "on_each_pair's_order": {"agree": 1, "disagree": 0}, "mean_difference": 2.15, "mean_absolute_difference_as_percent_of_the_mean_size": 104.9, "mean_absolute_difference_in_changes_between_members_as_percent_of_their_mean_size": 2.4}}}, {"quantity": "log₁₀ K of exchange, with no outer waters", "methods_and_checks": ["Single points in def2-TZVPD and SMD water, with any CCSD(T) in a local approximation (DLPNO) and near its basis limit, on B3LYP-D4's structures and vibrations of the lowest forms that a learned potential proposed, at 25 °C. Each species' form was chosen by ωB97M-V, allowing for outer waters, and so needn't be its lowest without them, or in another method. We found too few measured constants of this sort to check it. As a rough guide, this is the check of our binding constants. Against 553 binding constants that were measured, or follow from measured constants, ωB97M-V's values with no outer waters were 9.3 powers of ten off on average (185% of their mean size), with a mean error of +9.3."], "members": [{"member": "q = +2", "note": "[ZrCl(OH)(H₂O)₆]²⁺ + Cl⁻ + H⁺ ⇌ [ZrCl₂(H₂O)₆]²⁺ + H₂O.", "ωB97M-V": -0.2, "PBE0-D3(BJ)": 3.3, "r²SCAN-D4": 1.7, "LC-ωPBE-D3(BJ)": 3.4, "CCSD(T)": 3.6}, {"member": "q = 0", "note": "[ZrCl(OH)₃(H₂O)₂] + Cl⁻ + H⁺ ⇌ [ZrCl₂(OH)₂(H₂O)₂] + H₂O.", "ωB97M-V": 6.2, "PBE0-D3(BJ)": 9.5, "r²SCAN-D4": 8.3, "LC-ωPBE-D3(BJ)": 9.6, "CCSD(T)": 10.0}], "agreement": {"margin": 0.5, "all methods": {"on_each_member's_sign": {"agree": 1, "disagree": 0, "too_close_to_tell": 1}, "on_each_pair's_order": {"agree": 1, "disagree": 0}}, "PBE0-D3(BJ) against ωB97M-V": {"on_each_member's_sign": {"agree": 1, "disagree": 0, "too_close_to_tell": 1}, "on_each_pair's_order": {"agree": 1, "disagree": 0}, "mean_difference": 3.4, "mean_absolute_difference_as_percent_of_the_mean_size": 106.2, "mean_absolute_difference_in_changes_between_members_as_percent_of_their_mean_size": 3.1}, "r²SCAN-D4 against ωB97M-V": {"on_each_member's_sign": {"agree": 1, "disagree": 0, "too_close_to_tell": 1}, "on_each_pair's_order": {"agree": 1, "disagree": 0}, "mean_difference": 2.0, "mean_absolute_difference_as_percent_of_the_mean_size": 62.5, "mean_absolute_difference_in_changes_between_members_as_percent_of_their_mean_size": 3.1}, "LC-ωPBE-D3(BJ) against ωB97M-V": {"on_each_member's_sign": {"agree": 1, "disagree": 0, "too_close_to_tell": 1}, "on_each_pair's_order": {"agree": 1, "disagree": 0}, "mean_difference": 3.5, "mean_absolute_difference_as_percent_of_the_mean_size": 109.4, "mean_absolute_difference_in_changes_between_members_as_percent_of_their_mean_size": 3.1}, "CCSD(T) against ωB97M-V": {"on_each_member's_sign": {"agree": 1, "disagree": 0, "too_close_to_tell": 1}, "on_each_pair's_order": {"agree": 1, "disagree": 0}, "mean_difference": 3.8, "mean_absolute_difference_as_percent_of_the_mean_size": 118.8, "mean_absolute_difference_in_changes_between_members_as_percent_of_their_mean_size": 0.0}}}, {"quantity": "the product's shortest bond from the centre to that ligand, in Å", "methods_and_checks": ["B3LYP-D4 in C-PCM water, with no outer waters. Each species' form was chosen by ωB97M-V, allowing for outer waters, and so needn't be its lowest without them, or in another method."], "members": [{"member": "q = +2", "note": "In [ZrCl₂(H₂O)₆]²⁺.", "B3LYP-D4": 2.473}, {"member": "q = 0", "note": "In [ZrCl₂(OH)₂(H₂O)₂].", "B3LYP-D4": 2.476}]}]}